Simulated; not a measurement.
{"material": "amorphous Sn₀.₆La₀.₄O₁.₈ on 4H-SiC", "family": "amorphous insulators on GaN and silicon carbide", "design": {"channel": "4H-SiC", "host": "Sn", "guest": "La", "share": 0.4, "nitrogen": 0}, "what": "one periodic stack of amorphous Sn₀.₆La₀.₄O₁.₈ and 4H-SiC(0001), with two interfaces", "formula": "La14Sn21C120H24O75Si120", "method": "Quenched from the melt with the learned potential PET-MAD, and partly relaxed in r²SCAN with the channel's inner planes held. The barriers use this stack's line-up, HSE06 edges for the channel, and dielectric-dependent PBE0 edges for the vibrating glass. The channel is two mirrored halves, whose backs are capped with hydrogen and face each other across a gap.", "check_against_measurements": {"summary": "Barriers for holes were compared with 18 photoemission values from three groups, mostly of simple oxides on GaN. A change of insulator within one group's values was 0.63 eV off, against 1.03 eV for predicting no change, but among the metal oxides alone it was hardly better than predicting no change. Barriers for electrons failed the same check (1.6 eV off, no better than no change), and oxynitrides, the interface's own dipole and the other properties are unchecked.", "properties": {"barrier for holes": {"bar": "missed, with an error in a change of 0.63 eV, where 0.5 was allowed and predicting no change gives 1.03", "least_change_taken_as_resolved": "0.65 eV"}}, "failed": {"barrier for electrons": "an error in a change of 1.63 eV, against a bar of 0.50 and 1.60 for predicting no change"}}, "known_limit": "Against 12 measured cases on GaN and SiC, ten of this method's conduction edges were within about 0.8 eV, as often high as low. MgO's was about 3 eV too low, and that of an oxide of Al and Ti 1.5 eV too high. So a change in the barrier for electrons between insulators was no better than predicting none.", "caveats": ["By our own rule, a cell is partly crystallised if its cations' strongest Bragg peak is over half a perfect crystal's. Glassy ones have 0.15 to 0.4 of it, and some lie between.", "The hybrid's gaps of these glasses can miss those of real films by about 2 eV either way. Silica's is 9.9 eV against a measured 8.9 (Afanas'ev and Stesmans, 2000), and MgO's barriers on GaN are 2.3 eV for holes and 0.1 for electrons, against a measured 1.2 and 2.8 (Supardan and colleagues, 2019)."], "quench_ps": 13.8, "partly_crystallised": false, "strongest_bragg_peak_of_the_cations": 0.316, "barriers_ev": {"electrons": -0.547, "holes": 1.439}, "r2scan_gap_at_one_k_point_ev": 0.001, "largest_force_left_ev_angstrom": 0.018, "structure_from_learned_potential": {"lattice_angstrom": [[9.228, 5.328, 0.0], [-9.228, 5.328, 0.0], [0.0, 0.0, 46.059]], "sites_fractional": [["Si", 0.0027, 0.4989, 0.5955], ["Si", 0.1678, 0.8361, 0.5955], ["Si", 0.0016, 0.0002, 0.594], ["Si", 0.1707, 0.3317, 0.5954], ["Si", 0.3309, 0.6663, 0.5966], ["Si", 0.3426, 0.167, 0.5948], ["Si", 0.5034, 0.5018, 0.5961], ["Si", 0.6614, 0.8289, 0.5947], ["Si", 0.4996, 0.9953, 0.5946], ["Si", 0.6701, 0.3353, 0.5959], ["Si", 0.8356, 0.6668, 0.5951], ["Si", 0.8349, 0.1661, 0.5958], ["C", 0.1662, 0.667, 0.5816], ["C", 0.3352, 0.9988, 0.5805], ["C", 0.1719, 0.1669, 0.5813], ["C", 0.3353, 0.5004, 0.5823], ["C", 0.4971, 0.8292, 0.5805], ["C", 0.5051, 0.3367, 0.5812], ["C", 0.6684, 0.6661, 0.581], ["C", 0.8318, 0.999, 0.5815], ["C", 0.6686, 0.1673, 0.582], ["C", 0.8363, 0.4997, 0.5814], ["C", 0.0003, 0.8331, 0.5808], ["C", 0.0024, 0.3316, 0.5816], ["Si", 0.1667, 0.6669, 0.5409], ["Si", 0.3334, 0.9995, 0.5403], ["Si", 0.1679, 0.1669, 0.5406], ["Si", 0.3339, 0.5003, 0.5411], ["Si", 0.4989, 0.8321, 0.5404], ["Si", 0.501, 0.3342, 0.5407], ["Si", 0.6668, 0.6664, 0.5405], ["Si", 0.8326, 0.9998, 0.5406], ["Si", 0.6671, 0.167, 0.5409], ["Si", 0.8338, 0.4999, 0.5407], ["Si", 0.9999, 0.833, 0.5404], ["Si", 0.0003, 0.3329, 0.5407], ["C", 0.1667, 0.5, 0.5268], ["C", 0.3333, 0.8333, 0.5268], ["C", 0.1667, 1.0, 0.5268], ["C", 0.3333, 0.3333, 0.5268], ["C", 0.5, 0.6667, 0.5268], ["C", 0.5, 0.1667, 0.5268], ["C", 0.6667, 0.5, 0.5268], ["C", 0.8333, 0.8333, 0.5268], ["C", 0.6667, 1.0, 0.5268], ["C", 0.8333, 0.3333, 0.5268], ["C", 0.0, 0.6667, 0.5268], ["C", 0.0, 0.1667, 0.5268], ["Si", 0.1667, 0.5, 0.4856], ["Si", 0.3333, 0.8333, 0.4856], ["Si", 0.1667, 1.0, 0.4856], ["Si", 0.3333, 0.3333, 0.4856], ["Si", 0.5, 0.6667, 0.4856], ["Si", 0.5, 0.1667, 0.4856], ["Si", 0.6667, 0.5, 0.4856], ["Si", 0.8333, 0.8333, 0.4856], ["Si", 0.6667, 1.0, 0.4856], ["Si", 0.8333, 0.3333, 0.4856], ["Si", 0.0, 0.6667, 0.4856], ["Si", 0.0, 0.1667, 0.4856], ["C", 0.1667, 0.6667, 0.472], ["C", 0.3333, 0.0, 0.472], ["C", 0.1667, 0.1667, 0.472], ["C", 0.3333, 0.5, 0.472], ["C", 0.5, 0.8333, 0.472], ["C", 0.5, 0.3333, 0.472], ["C", 0.6667, 0.6667, 0.472], ["C", 0.8333, 0.0, 0.472], ["C", 0.6667, 0.1667, 0.472], ["C", 0.8333, 0.5, 0.472], ["C", 0.0, 0.8333, 0.472], ["C", 0.0, 0.3333, 0.472], ["Si", 0.1667, 0.6667, 0.431], ["Si", 0.3333, 0.0, 0.431], ["Si", 0.1667, 0.1667, 0.431], ["Si", 0.3333, 0.5, 0.431], ["Si", 0.5, 0.8333, 0.431], ["Si", 0.5, 0.3333, 0.431], ["Si", 0.6667, 0.6667, 0.431], ["Si", 0.8333, 0.0, 0.431], ["Si", 0.6667, 0.1667, 0.431], ["Si", 0.8333, 0.5, 0.431], ["Si", 0.0, 0.8333, 0.431], ["Si", 0.0, 0.3333, 0.431], ["C", 1.0, 0.5, 0.4174], ["C", 0.1667, 0.8333, 0.4174], ["C", 0.0, 0.0, 0.4174], ["C", 0.1667, 0.3333, 0.4174], ["C", 0.3333, 0.6667, 0.4174], ["C", 0.3333, 0.1667, 0.4174], ["C", 0.5, 0.5, 0.4174], ["C", 0.6667, 0.8333, 0.4174], ["C", 0.5, 1.0, 0.4174], ["C", 0.6667, 0.3333, 0.4174], ["C", 0.8333, 0.6667, 0.4174], ["C", 0.8333, 0.1667, 0.4174], ["Si", 1.0, 0.5, 0.3763], ["Si", 0.1667, 0.8333, 0.3763], ["Si", 0.0, 0.0, 0.3763], ["Si", 0.1667, 0.3333, 0.3763], ["Si", 0.3333, 0.6667, 0.3763], ["Si", 0.3333, 0.1667, 0.3763], ["Si", 0.5, 0.5, 0.3763], ["Si", 0.6667, 0.8333, 0.3763], ["Si", 0.5, 1.0, 0.3763], ["Si", 0.6667, 0.3333, 0.3763], ["Si", 0.8333, 0.6667, 0.3763], ["Si", 0.8333, 0.1667, 0.3763], ["C", 0.1667, 0.6667, 0.3626], ["C", 0.3333, 0.0, 0.3626], ["C", 0.1667, 0.1667, 0.3626], ["C", 0.3333, 0.5, 0.3626], ["C", 0.5, 0.8333, 0.3626], ["C", 0.5, 0.3333, 0.3626], ["C", 0.6667, 0.6667, 0.3626], ["C", 0.8333, 0.0, 0.3626], ["C", 0.6667, 0.1667, 0.3626], ["C", 0.8333, 0.5, 0.3626], ["C", 0.0, 0.8333, 0.3626], ["C", 0.0, 0.3333, 0.3626], ["H", 0.1667, 0.6667, 0.3394], ["H", 0.3333, 0.0, 0.3394], ["H", 0.1667, 0.1667, 0.3394], ["H", 0.3333, 0.5, 0.3394], ["H", 0.5, 0.8333, 0.3394], ["H", 0.5, 0.3333, 0.3394], ["H", 0.6667, 0.6667, 0.3394], ["H", 0.8333, 0.0, 0.3394], ["H", 0.6667, 0.1667, 0.3394], ["H", 0.8333, 0.5, 0.3394], ["H", 0.0, 0.8333, 0.3394], ["H", 0.0, 0.3333, 0.3394], ["Si", 0.9997, 0.5023, 0.9994], ["Si", 0.1663, 0.8342, 0.0002], ["Si", 0.0002, 0.0043, 0.0001], ["Si", 0.1635, 0.335, 0.999], ["Si", 0.3338, 0.6705, 0.9991], ["Si", 0.3278, 0.1701, 0.9994], ["Si", 0.4997, 0.4998, 0.0001], ["Si", 0.6655, 0.835, 0.9996], ["Si", 0.5015, 0.0069, 0.9975], ["Si", 0.6683, 0.3377, 0.0001], ["Si", 0.8338, 0.6695, 0.0009], ["Si", 0.8311, 0.172, 0.9981], ["C", 0.1664, 0.6682, 0.0136], ["C", 0.3326, 0.0031, 0.0124], ["C", 0.1639, 0.1699, 0.0141], ["C", 0.3323, 0.5017, 0.0128], ["C", 0.5003, 0.8379, 0.0128], ["C", 0.4979, 0.3333, 0.0138], ["C", 0.6662, 0.6686, 0.0138], ["C", 0.8322, 0.0035, 0.0125], ["C", 0.6662, 0.1693, 0.0135], ["C", 0.8354, 0.5044, 0.0139], ["C", 0.0006, 0.8369, 0.0137], ["C", 0.9982, 0.3356, 0.0132], ["Si", 0.1666, 0.6667, 0.0545], ["Si", 0.3338, 0.0008, 0.0539], ["Si", 0.1663, 0.1674, 0.0546], ["Si", 0.3329, 0.5001, 0.0541], ["Si", 0.5002, 0.8345, 0.054], ["Si", 0.4994, 0.3329, 0.0545], ["Si", 0.6664, 0.6669, 0.0546], ["Si", 0.833, 0.001, 0.054], ["Si", 0.6665, 0.1667, 0.0541], ["Si", 0.8339, 0.5006, 0.0546], ["Si", 0.0003, 0.834, 0.0547], ["Si", 0.9994, 0.3335, 0.0542], ["C", 0.1667, 0.5, 0.0682], ["C", 0.3333, 0.8333, 0.0682], ["C", 0.1667, 1.0, 0.0682], ["C", 0.3333, 0.3333, 0.0682], ["C", 0.5, 0.6667, 0.0682], ["C", 0.5, 0.1667, 0.0682], ["C", 0.6667, 0.5, 0.0682], ["C", 0.8333, 0.8333, 0.0682], ["C", 0.6667, 1.0, 0.0682], ["C", 0.8333, 0.3333, 0.0682], ["C", 0.0, 0.6667, 0.0682], ["C", 0.0, 0.1667, 0.0682], ["Si", 0.1667, 0.5, 0.1093], ["Si", 0.3333, 0.8333, 0.1093], ["Si", 0.1667, 1.0, 0.1093], ["Si", 0.3333, 0.3333, 0.1093], ["Si", 0.5, 0.6667, 0.1093], ["Si", 0.5, 0.1667, 0.1093], ["Si", 0.6667, 0.5, 0.1093], ["Si", 0.8333, 0.8333, 0.1093], ["Si", 0.6667, 1.0, 0.1093], ["Si", 0.8333, 0.3333, 0.1093], ["Si", 0.0, 0.6667, 0.1093], ["Si", 0.0, 0.1667, 0.1093], ["C", 0.1667, 0.6667, 0.123], ["C", 0.3333, 0.0, 0.123], ["C", 0.1667, 0.1667, 0.123], ["C", 0.3333, 0.5, 0.123], ["C", 0.5, 0.8333, 0.123], ["C", 0.5, 0.3333, 0.123], ["C", 0.6667, 0.6667, 0.123], ["C", 0.8333, 0.0, 0.123], ["C", 0.6667, 0.1667, 0.123], ["C", 0.8333, 0.5, 0.123], ["C", 0.0, 0.8333, 0.123], ["C", 0.0, 0.3333, 0.123], ["Si", 0.1667, 0.6667, 0.164], ["Si", 0.3333, 0.0, 0.164], ["Si", 0.1667, 0.1667, 0.164], ["Si", 0.3333, 0.5, 0.164], ["Si", 0.5, 0.8333, 0.164], ["Si", 0.5, 0.3333, 0.164], ["Si", 0.6667, 0.6667, 0.164], ["Si", 0.8333, 0.0, 0.164], ["Si", 0.6667, 0.1667, 0.164], ["Si", 0.8333, 0.5, 0.164], ["Si", 0.0, 0.8333, 0.164], ["Si", 0.0, 0.3333, 0.164], ["C", 1.0, 0.5, 0.1775], ["C", 0.1667, 0.8333, 0.1775], ["C", 0.0, 0.0, 0.1775], ["C", 0.1667, 0.3333, 0.1775], ["C", 0.3333, 0.6667, 0.1775], ["C", 0.3333, 0.1667, 0.1775], ["C", 0.5, 0.5, 0.1775], ["C", 0.6667, 0.8333, 0.1775], ["C", 0.5, 1.0, 0.1775], ["C", 0.6667, 0.3333, 0.1775], ["C", 0.8333, 0.6667, 0.1775], ["C", 0.8333, 0.1667, 0.1775], ["Si", 1.0, 0.5, 0.2187], ["Si", 0.1667, 0.8333, 0.2187], ["Si", 0.0, 0.0, 0.2187], ["Si", 0.1667, 0.3333, 0.2187], ["Si", 0.3333, 0.6667, 0.2187], ["Si", 0.3333, 0.1667, 0.2187], ["Si", 0.5, 0.5, 0.2187], ["Si", 0.6667, 0.8333, 0.2187], ["Si", 0.5, 1.0, 0.2187], ["Si", 0.6667, 0.3333, 0.2187], ["Si", 0.8333, 0.6667, 0.2187], ["Si", 0.8333, 0.1667, 0.2187], ["C", 0.1667, 0.6667, 0.2324], ["C", 0.3333, 0.0, 0.2324], ["C", 0.1667, 0.1667, 0.2324], ["C", 0.3333, 0.5, 0.2324], ["C", 0.5, 0.8333, 0.2324], ["C", 0.5, 0.3333, 0.2324], ["C", 0.6667, 0.6667, 0.2324], ["C", 0.8333, 0.0, 0.2324], ["C", 0.6667, 0.1667, 0.2324], ["C", 0.8333, 0.5, 0.2324], ["C", 0.0, 0.8333, 0.2324], ["C", 0.0, 0.3333, 0.2324], ["H", 0.1667, 0.6667, 0.2556], ["H", 0.3333, 0.0, 0.2556], ["H", 0.1667, 0.1667, 0.2556], ["H", 0.3333, 0.5, 0.2556], ["H", 0.5, 0.8333, 0.2556], ["H", 0.5, 0.3333, 0.2556], ["H", 0.6667, 0.6667, 0.2556], ["H", 0.8333, 0.0, 0.2556], ["H", 0.6667, 0.1667, 0.2556], ["H", 0.8333, 0.5, 0.2556], ["H", 0.0, 0.8333, 0.2556], ["H", 0.0, 0.3333, 0.2556], ["O", 0.4523, 0.0424, 0.8149], ["O", 0.2081, 0.0559, 0.8434], ["O", 0.5136, 0.5104, 0.6316], ["Sn", 0.6762, 0.5085, 0.6563], ["O", 0.3844, 0.407, 0.8494], ["O", 0.8353, 0.6603, 0.6303], ["O", 0.2043, 0.6467, 0.7315], ["O", 0.1531, 0.8195, 0.9642], ["O", 0.5211, 0.7496, 0.7235], ["O", 0.9419, 0.6334, 0.7969], ["Sn", 0.4042, 0.2288, 0.8444], ["Sn", 0.0436, 0.5859, 0.8296], ["O", 0.0034, 0.1675, 0.6831], ["O", 0.8987, 0.4193, 0.751], ["Sn", 0.0587, 0.6297, 0.7623], ["O", 0.0102, 0.0068, 0.9643], ["La", 0.8028, 0.0229, 0.8344], ["La", 0.0963, 0.7051, 0.6706], ["O", 0.5035, 0.9871, 0.6291], ["O", 0.6422, 0.6392, 0.8597], ["O", 0.4022, 0.2663, 0.801], ["O", 0.0154, 0.7539, 0.7356], ["La", 0.6029, 0.2306, 0.7851], ["O", 0.0479, 0.7201, 0.9122], ["Sn", 0.0151, 0.3251, 0.655], ["Sn", 0.8274, 0.362, 0.7088], ["O", 0.8202, 0.8435, 0.8098], ["O", 0.3372, 0.3271, 0.9099], ["O", 0.7685, 0.3168, 0.9096], ["Sn", 0.2398, 0.2676, 0.7814], ["O", 0.0073, 0.5049, 0.9635], ["O", 0.6284, 0.3365, 0.8378], ["Sn", 0.0347, 0.1244, 0.7269], ["O", 0.6227, 0.4931, 0.9111], ["O", 0.5089, 0.4988, 0.9649], ["Sn", 0.3966, 0.8396, 0.8047], ["O", 0.8399, 0.9127, 0.7221], ["O", 0.1297, 0.0664, 0.763], ["O", 0.6469, 0.9853, 0.6886], ["Sn", 0.6563, 0.6577, 0.9404], ["O", 0.3097, 0.953, 0.6864], ["La", 0.5891, 0.9321, 0.9239], ["O", 0.6458, 0.8177, 0.6294], ["Sn", 0.1877, 0.6715, 0.9359], ["O", 0.9046, 0.4346, 0.8561], ["Sn", 0.9619, 0.2936, 0.7781], ["O", 0.9855, 0.1828, 0.9135], ["La", 0.5893, 0.6425, 0.8116], ["O", 0.8415, 0.5488, 0.6873], ["O", 0.3208, 0.6616, 0.6316], ["Sn", 0.9469, 0.3304, 0.9321], ["O", 0.2238, 0.8254, 0.7798], ["O", 0.8272, 0.1773, 0.9627], ["La", 0.192, 0.0814, 0.6636], ["O", 0.1307, 0.3269, 0.7501], ["O", 0.8371, 0.6835, 0.9649], ["Sn", 0.008, 0.85, 0.9383], ["O", 0.691, 0.0643, 0.8735], ["O", 0.2538, 0.7278, 0.8376], ["O", 0.4042, 0.6779, 0.7827], ["O", 0.6793, 0.3509, 0.9657], ["O", 0.0924, 0.499, 0.7936], ["Sn", 0.6631, 0.9565, 0.7314], ["La", 0.2411, 0.9018, 0.8769], ["La", 0.5095, 0.2527, 0.9319], ["O", 0.5754, 0.8501, 0.8223], ["O", 0.0071, 0.4895, 0.6309], ["O", 0.0193, 0.7482, 0.8499], ["O", 0.335, 0.6812, 0.9641], ["O", 0.3502, 0.8323, 0.912], ["O", 0.1487, 0.3273, 0.9636], ["O", 0.2238, 0.1556, 0.7115], ["La", 0.2935, 0.9839, 0.7362], ["O", 0.4808, 0.2291, 0.7409], ["La", 0.0519, 0.8972, 0.8065], ["O", 0.8433, 0.1698, 0.632], ["La", 0.5411, 0.1199, 0.6674], ["O", 0.4071, 0.447, 0.7617], ["O", 0.675, 0.3431, 0.6316], ["Sn", 0.1589, 0.195, 0.9329], ["O", 0.1704, 0.325, 0.6312], ["O", 0.5366, 0.0057, 0.7548], ["O", 0.0604, 0.2108, 0.8047], ["O", 0.0292, 0.448, 0.6877], ["La", 0.8306, 0.6077, 0.8812], ["La", 0.4651, 0.679, 0.6699], ["O", 0.5152, 0.6802, 0.9128], ["O", 0.988, 0.8513, 0.6825], ["Sn", 0.4669, 0.5112, 0.8869], ["Sn", 0.4838, 0.3977, 0.7221], ["O", 0.3656, 0.1689, 0.6293], ["O", 0.3661, 0.4846, 0.7055], ["O", 0.3122, 0.1772, 0.9643], ["O", 0.531, 0.3467, 0.6823], ["O", 0.507, 0.0196, 0.9623], ["O", 0.7915, 0.1988, 0.8039], ["O", 0.6802, 0.6753, 0.6801], ["O", 0.1638, 0.8446, 0.6301], ["O", 0.4777, 0.1624, 0.8801], ["Sn", 0.704, 0.2526, 0.8682], ["Sn", 0.3456, 0.5859, 0.7432], ["O", 0.8275, 0.7914, 0.9145], ["O", 0.6643, 0.8272, 0.9638], ["O", 0.1575, 0.0194, 0.9147], ["O", 0.8588, 0.1363, 0.7446], ["Sn", 0.8353, 0.7156, 0.7136], ["La", 0.822, 0.9347, 0.6637], ["O", 0.0023, 0.0054, 0.6287], ["O", 0.6809, 0.5538, 0.7368], ["O", 0.1149, 0.495, 0.9122]]}, "structure_after_r2scan": {"lattice_angstrom": [[9.228, 5.328, 0.0], [-9.228, 5.328, 0.0], [0.0, 0.0, 46.059]], "sites_fractional": [["Si", 0.0011, 0.4976, 0.5957], ["Si", 0.1674, 0.8364, 0.5953], ["Si", 0.9997, 0.999, 0.5947], ["Si", 0.1701, 0.331, 0.5959], ["Si", 0.3298, 0.6661, 0.597], ["Si", 0.3418, 0.1662, 0.5953], ["Si", 0.5024, 0.5002, 0.5962], ["Si", 0.6605, 0.8278, 0.5952], ["Si", 0.4997, 0.9955, 0.5947], ["Si", 0.669, 0.3336, 0.596], ["Si", 0.8352, 0.6656, 0.5954], ["Si", 0.8332, 0.1646, 0.5961], ["C", 0.1644, 0.6656, 0.5818], ["C", 0.3342, 0.9977, 0.5805], ["C", 0.1699, 0.165, 0.5818], ["C", 0.3339, 0.499, 0.5826], ["C", 0.4956, 0.8277, 0.5807], ["C", 0.5032, 0.3346, 0.5814], ["C", 0.6669, 0.6643, 0.5813], ["C", 0.8297, 0.9969, 0.5818], ["C", 0.6673, 0.1657, 0.582], ["C", 0.8345, 0.4979, 0.5816], ["C", 0.9983, 0.8319, 0.581], ["C", 0.001, 0.3299, 0.582], ["Si", 0.1668, 0.6671, 0.5409], ["Si", 0.3338, 0.9999, 0.5403], ["Si", 0.168, 0.167, 0.5408], ["Si", 0.3341, 0.5005, 0.5412], ["Si", 0.4991, 0.8323, 0.5405], ["Si", 0.5012, 0.3343, 0.5407], ["Si", 0.6671, 0.6665, 0.5407], ["Si", 0.8327, 0.9998, 0.5408], ["Si", 0.6674, 0.1672, 0.5409], ["Si", 0.8339, 0.5001, 0.5407], ["Si", 0.9999, 0.8332, 0.5405], ["Si", 0.0005, 0.333, 0.5409], ["C", 0.1667, 0.5, 0.5268], ["C", 0.3333, 0.8333, 0.5268], ["C", 0.1667, 1.0, 0.5268], ["C", 0.3333, 0.3333, 0.5268], ["C", 0.5, 0.6667, 0.5268], ["C", 0.5, 0.1667, 0.5268], ["C", 0.6667, 0.5, 0.5268], ["C", 0.8333, 0.8333, 0.5268], ["C", 0.6667, 1.0, 0.5268], ["C", 0.8333, 0.3333, 0.5268], ["C", 0.0, 0.6667, 0.5268], ["C", 0.0, 0.1667, 0.5268], ["Si", 0.1667, 0.5, 0.4856], ["Si", 0.3333, 0.8333, 0.4856], ["Si", 0.1667, 1.0, 0.4856], ["Si", 0.3333, 0.3333, 0.4856], ["Si", 0.5, 0.6667, 0.4856], ["Si", 0.5, 0.1667, 0.4856], ["Si", 0.6667, 0.5, 0.4856], ["Si", 0.8333, 0.8333, 0.4856], ["Si", 0.6667, 1.0, 0.4856], ["Si", 0.8333, 0.3333, 0.4856], ["Si", 0.0, 0.6667, 0.4856], ["Si", 0.0, 0.1667, 0.4856], ["C", 0.1667, 0.6667, 0.472], ["C", 0.3333, 0.0, 0.472], ["C", 0.1667, 0.1667, 0.472], ["C", 0.3333, 0.5, 0.472], ["C", 0.5, 0.8333, 0.472], ["C", 0.5, 0.3333, 0.472], ["C", 0.6667, 0.6667, 0.472], ["C", 0.8333, 0.0, 0.472], ["C", 0.6667, 0.1667, 0.472], ["C", 0.8333, 0.5, 0.472], ["C", 0.0, 0.8333, 0.472], ["C", 0.0, 0.3333, 0.472], ["Si", 0.1667, 0.6667, 0.431], ["Si", 0.3333, 0.0, 0.431], ["Si", 0.1667, 0.1667, 0.431], ["Si", 0.3333, 0.5, 0.431], ["Si", 0.5, 0.8333, 0.431], ["Si", 0.5, 0.3333, 0.431], ["Si", 0.6667, 0.6667, 0.431], ["Si", 0.8333, 0.0, 0.431], ["Si", 0.6667, 0.1667, 0.431], ["Si", 0.8333, 0.5, 0.431], ["Si", 0.0, 0.8333, 0.431], ["Si", 0.0, 0.3333, 0.431], ["C", 1.0, 0.5, 0.4174], ["C", 0.1667, 0.8333, 0.4174], ["C", 0.0, 0.0, 0.4174], ["C", 0.1667, 0.3333, 0.4174], ["C", 0.3333, 0.6667, 0.4174], ["C", 0.3333, 0.1667, 0.4174], ["C", 0.5, 0.5, 0.4174], ["C", 0.6667, 0.8333, 0.4174], ["C", 0.5, 1.0, 0.4174], ["C", 0.6667, 0.3333, 0.4174], ["C", 0.8333, 0.6667, 0.4174], ["C", 0.8333, 0.1667, 0.4174], ["Si", 1.0, 0.5, 0.3763], ["Si", 0.1667, 0.8333, 0.3763], ["Si", 0.0, 0.0, 0.3763], ["Si", 0.1667, 0.3333, 0.3763], ["Si", 0.3333, 0.6667, 0.3763], ["Si", 0.3333, 0.1667, 0.3763], ["Si", 0.5, 0.5, 0.3763], ["Si", 0.6667, 0.8333, 0.3763], ["Si", 0.5, 1.0, 0.3763], ["Si", 0.6667, 0.3333, 0.3763], ["Si", 0.8333, 0.6667, 0.3763], ["Si", 0.8333, 0.1667, 0.3763], ["C", 0.1667, 0.6667, 0.3626], ["C", 0.3333, 0.0, 0.3626], ["C", 0.1667, 0.1667, 0.3626], ["C", 0.3333, 0.5, 0.3626], ["C", 0.5, 0.8333, 0.3626], ["C", 0.5, 0.3333, 0.3626], ["C", 0.6667, 0.6667, 0.3626], ["C", 0.8333, 0.0, 0.3626], ["C", 0.6667, 0.1667, 0.3626], ["C", 0.8333, 0.5, 0.3626], ["C", 0.0, 0.8333, 0.3626], ["C", 0.0, 0.3333, 0.3626], ["H", 0.1667, 0.6667, 0.3394], ["H", 0.3333, 0.0, 0.3394], ["H", 0.1667, 0.1667, 0.3394], ["H", 0.3333, 0.5, 0.3394], ["H", 0.5, 0.8333, 0.3394], ["H", 0.5, 0.3333, 0.3394], ["H", 0.6667, 0.6667, 0.3394], ["H", 0.8333, 0.0, 0.3394], ["H", 0.6667, 0.1667, 0.3394], ["H", 0.8333, 0.5, 0.3394], ["H", 0.0, 0.8333, 0.3394], ["H", 0.0, 0.3333, 0.3394], ["Si", 0.0003, 0.5012, 0.9993], ["Si", 0.1664, 0.8329, 0.0001], ["Si", 0.0009, 0.003, 0.9999], ["Si", 0.1646, 0.3338, 0.9991], ["Si", 0.3338, 0.6693, 0.9992], ["Si", 0.3291, 0.1694, 0.9996], ["Si", 0.5008, 0.5, 0.0002], ["Si", 0.6659, 0.8337, 0.9994], ["Si", 0.5023, 0.0056, 0.9974], ["Si", 0.6689, 0.3372, 0.9999], ["Si", 0.8343, 0.6689, 0.0008], ["Si", 0.8324, 0.1715, 0.9981], ["C", 0.166, 0.6667, 0.0137], ["C", 0.3325, 0.0012, 0.0125], ["C", 0.1639, 0.1681, 0.0142], ["C", 0.3321, 0.5001, 0.013], ["C", 0.5002, 0.8359, 0.0128], ["C", 0.4977, 0.3321, 0.014], ["C", 0.6665, 0.6675, 0.014], ["C", 0.832, 0.0018, 0.0124], ["C", 0.6658, 0.1676, 0.0136], ["C", 0.8351, 0.5028, 0.0138], ["C", 0.0004, 0.8354, 0.0138], ["C", 0.9984, 0.3343, 0.0133], ["Si", 0.1668, 0.6667, 0.0544], ["Si", 0.334, 0.0007, 0.0538], ["Si", 0.1666, 0.1674, 0.0546], ["Si", 0.3333, 0.5002, 0.0541], ["Si", 0.5005, 0.8346, 0.0539], ["Si", 0.4999, 0.3332, 0.0545], ["Si", 0.6669, 0.6672, 0.0546], ["Si", 0.8333, 0.001, 0.0539], ["Si", 0.6669, 0.1669, 0.0541], ["Si", 0.8343, 0.5008, 0.0545], ["Si", 0.0006, 0.8341, 0.0546], ["Si", 0.9999, 0.3337, 0.0541], ["C", 0.1667, 0.5, 0.0682], ["C", 0.3333, 0.8333, 0.0682], ["C", 0.1667, 1.0, 0.0682], ["C", 0.3333, 0.3333, 0.0682], ["C", 0.5, 0.6667, 0.0682], ["C", 0.5, 0.1667, 0.0682], ["C", 0.6667, 0.5, 0.0682], ["C", 0.8333, 0.8333, 0.0682], ["C", 0.6667, 1.0, 0.0682], ["C", 0.8333, 0.3333, 0.0682], ["C", 0.0, 0.6667, 0.0682], ["C", 0.0, 0.1667, 0.0682], ["Si", 0.1667, 0.5, 0.1093], ["Si", 0.3333, 0.8333, 0.1093], ["Si", 0.1667, 1.0, 0.1093], ["Si", 0.3333, 0.3333, 0.1093], ["Si", 0.5, 0.6667, 0.1093], ["Si", 0.5, 0.1667, 0.1093], ["Si", 0.6667, 0.5, 0.1093], ["Si", 0.8333, 0.8333, 0.1093], ["Si", 0.6667, 1.0, 0.1093], ["Si", 0.8333, 0.3333, 0.1093], ["Si", 0.0, 0.6667, 0.1093], ["Si", 0.0, 0.1667, 0.1093], ["C", 0.1667, 0.6667, 0.123], ["C", 0.3333, 0.0, 0.123], ["C", 0.1667, 0.1667, 0.123], ["C", 0.3333, 0.5, 0.123], ["C", 0.5, 0.8333, 0.123], ["C", 0.5, 0.3333, 0.123], ["C", 0.6667, 0.6667, 0.123], ["C", 0.8333, 0.0, 0.123], ["C", 0.6667, 0.1667, 0.123], ["C", 0.8333, 0.5, 0.123], ["C", 0.0, 0.8333, 0.123], ["C", 0.0, 0.3333, 0.123], ["Si", 0.1667, 0.6667, 0.164], ["Si", 0.3333, 0.0, 0.164], ["Si", 0.1667, 0.1667, 0.164], ["Si", 0.3333, 0.5, 0.164], ["Si", 0.5, 0.8333, 0.164], ["Si", 0.5, 0.3333, 0.164], ["Si", 0.6667, 0.6667, 0.164], ["Si", 0.8333, 0.0, 0.164], ["Si", 0.6667, 0.1667, 0.164], ["Si", 0.8333, 0.5, 0.164], ["Si", 0.0, 0.8333, 0.164], ["Si", 0.0, 0.3333, 0.164], ["C", 1.0, 0.5, 0.1775], ["C", 0.1667, 0.8333, 0.1775], ["C", 0.0, 0.0, 0.1775], ["C", 0.1667, 0.3333, 0.1775], ["C", 0.3333, 0.6667, 0.1775], ["C", 0.3333, 0.1667, 0.1775], ["C", 0.5, 0.5, 0.1775], ["C", 0.6667, 0.8333, 0.1775], ["C", 0.5, 1.0, 0.1775], ["C", 0.6667, 0.3333, 0.1775], ["C", 0.8333, 0.6667, 0.1775], ["C", 0.8333, 0.1667, 0.1775], ["Si", 1.0, 0.5, 0.2187], ["Si", 0.1667, 0.8333, 0.2187], ["Si", 0.0, 0.0, 0.2187], ["Si", 0.1667, 0.3333, 0.2187], ["Si", 0.3333, 0.6667, 0.2187], ["Si", 0.3333, 0.1667, 0.2187], ["Si", 0.5, 0.5, 0.2187], ["Si", 0.6667, 0.8333, 0.2187], ["Si", 0.5, 1.0, 0.2187], ["Si", 0.6667, 0.3333, 0.2187], ["Si", 0.8333, 0.6667, 0.2187], ["Si", 0.8333, 0.1667, 0.2187], ["C", 0.1667, 0.6667, 0.2324], ["C", 0.3333, 0.0, 0.2324], ["C", 0.1667, 0.1667, 0.2324], ["C", 0.3333, 0.5, 0.2324], ["C", 0.5, 0.8333, 0.2324], ["C", 0.5, 0.3333, 0.2324], ["C", 0.6667, 0.6667, 0.2324], ["C", 0.8333, 0.0, 0.2324], ["C", 0.6667, 0.1667, 0.2324], ["C", 0.8333, 0.5, 0.2324], ["C", 0.0, 0.8333, 0.2324], ["C", 0.0, 0.3333, 0.2324], ["H", 0.1667, 0.6667, 0.2556], ["H", 0.3333, 0.0, 0.2556], ["H", 0.1667, 0.1667, 0.2556], ["H", 0.3333, 0.5, 0.2556], ["H", 0.5, 0.8333, 0.2556], ["H", 0.5, 0.3333, 0.2556], ["H", 0.6667, 0.6667, 0.2556], ["H", 0.8333, 0.0, 0.2556], ["H", 0.6667, 0.1667, 0.2556], ["H", 0.8333, 0.5, 0.2556], ["H", 0.0, 0.8333, 0.2556], ["H", 0.0, 0.3333, 0.2556], ["O", 0.4456, 0.0275, 0.8182], ["O", 0.2012, 0.044, 0.845], ["O", 0.5104, 0.5041, 0.632], ["Sn", 0.6758, 0.5023, 0.6562], ["O", 0.3824, 0.3921, 0.8499], ["O", 0.8349, 0.657, 0.6308], ["O", 0.1996, 0.6341, 0.7324], ["O", 0.1519, 0.8161, 0.9644], ["O", 0.5135, 0.7353, 0.7237], ["O", 0.939, 0.6215, 0.7975], ["Sn", 0.3997, 0.2134, 0.844], ["Sn", 0.0436, 0.5745, 0.8293], ["O", 0.9976, 0.1622, 0.6839], ["O", 0.8925, 0.4082, 0.7506], ["Sn", 0.0532, 0.6177, 0.7623], ["O", 0.011, 0.0038, 0.9643], ["La", 0.8016, 0.0138, 0.8336], ["La", 0.0924, 0.7006, 0.6687], ["O", 0.5025, 0.9854, 0.6291], ["O", 0.6394, 0.6293, 0.8597], ["O", 0.3862, 0.2394, 0.8007], ["O", 0.0091, 0.7451, 0.7368], ["La", 0.5924, 0.2101, 0.7857], ["O", 0.0476, 0.7147, 0.9123], ["Sn", 0.0104, 0.32, 0.6548], ["Sn", 0.8335, 0.3567, 0.7076], ["O", 0.8206, 0.8312, 0.8112], ["O", 0.3388, 0.3252, 0.9109], ["O", 0.7658, 0.3071, 0.9093], ["Sn", 0.2302, 0.2539, 0.7812], ["O", 0.0072, 0.502, 0.9635], ["O", 0.6231, 0.3245, 0.8372], ["Sn", 0.024, 0.1118, 0.7271], ["O", 0.623, 0.4873, 0.9114], ["O", 0.5099, 0.4986, 0.9652], ["Sn", 0.3977, 0.8318, 0.8025], ["O", 0.8315, 0.9006, 0.7234], ["O", 0.1163, 0.0525, 0.7633], ["O", 0.6412, 0.983, 0.6912], ["Sn", 0.6567, 0.6527, 0.94], ["O", 0.3043, 0.9456, 0.6866], ["La", 0.5886, 0.925, 0.9236], ["O", 0.6414, 0.8127, 0.63], ["Sn", 0.1861, 0.6668, 0.9359], ["O", 0.9025, 0.4269, 0.8565], ["Sn", 0.9546, 0.2833, 0.7781], ["O", 0.9872, 0.1794, 0.9141], ["La", 0.586, 0.6326, 0.8111], ["O", 0.84, 0.5422, 0.6877], ["O", 0.3159, 0.6592, 0.6321], ["Sn", 0.9456, 0.3261, 0.9316], ["O", 0.2193, 0.8152, 0.7798], ["O", 0.8281, 0.1765, 0.9629], ["La", 0.1882, 0.08, 0.6636], ["O", 0.1225, 0.3139, 0.75], ["O", 0.8373, 0.6817, 0.9649], ["Sn", 0.0092, 0.8477, 0.9378], ["O", 0.695, 0.0576, 0.8739], ["O", 0.2545, 0.7159, 0.8364], ["O", 0.3974, 0.6592, 0.783], ["O", 0.6757, 0.3461, 0.9656], ["O", 0.0878, 0.4859, 0.7937], ["Sn", 0.6531, 0.9405, 0.733], ["La", 0.2454, 0.8896, 0.8751], ["La", 0.5072, 0.2437, 0.9313], ["O", 0.5741, 0.8402, 0.8211], ["O", 0.0027, 0.486, 0.6312], ["O", 0.0221, 0.7376, 0.8501], ["O", 0.3323, 0.6763, 0.9643], ["O", 0.3505, 0.8273, 0.9127], ["O", 0.1496, 0.3234, 0.9639], ["O", 0.2151, 0.1435, 0.7125], ["La", 0.2778, 0.9698, 0.7353], ["O", 0.4808, 0.2133, 0.74], ["La", 0.0519, 0.8863, 0.8064], ["O", 0.8382, 0.166, 0.6324], ["La", 0.5388, 0.1138, 0.6677], ["O", 0.4014, 0.4299, 0.7622], ["O", 0.6734, 0.3384, 0.6318], ["Sn", 0.1602, 0.1913, 0.9331], ["O", 0.1698, 0.3245, 0.6319], ["O", 0.5259, 0.9741, 0.7609], ["O", 0.054, 0.202, 0.8051], ["O", 0.0386, 0.4481, 0.6876], ["La", 0.831, 0.6014, 0.8807], ["La", 0.4535, 0.653, 0.6693], ["O", 0.5145, 0.6726, 0.9127], ["O", 0.9843, 0.8474, 0.6834], ["Sn", 0.4664, 0.5029, 0.8865], ["Sn", 0.4848, 0.3868, 0.7228], ["O", 0.3632, 0.167, 0.6298], ["O", 0.3617, 0.4682, 0.7063], ["O", 0.3148, 0.1753, 0.9646], ["O", 0.5319, 0.3412, 0.6827], ["O", 0.5088, 0.016, 0.9624], ["O", 0.7889, 0.1957, 0.8053], ["O", 0.6766, 0.6664, 0.6804], ["O", 0.1623, 0.8471, 0.63], ["O", 0.4781, 0.1525, 0.8803], ["Sn", 0.7027, 0.243, 0.8673], ["Sn", 0.3392, 0.5702, 0.7432], ["O", 0.8278, 0.7884, 0.9146], ["O", 0.6635, 0.8229, 0.9637], ["O", 0.1602, 0.0168, 0.9152], ["O", 0.8479, 0.1215, 0.7464], ["Sn", 0.8317, 0.7069, 0.7136], ["La", 0.8138, 0.9287, 0.6646], ["O", 0.996, 0.003, 0.6295], ["O", 0.6768, 0.5482, 0.7376], ["O", 0.1166, 0.4901, 0.9125]]}, "definitions": "The barrier for holes is the channel's valence edge less the insulator's, and that for electrons is the insulator's conduction edge less the channel's. By our own rule, the glass's valence edge passes over one filled level for every 20 anions, which in oxides usually puts it 0.2 to 0.7 eV under the highest, and with nitrogen can put it further. Its conduction edge passes over up to as many empty levels that are spread over fewer than ten atoms.", "run_times": ["r²SCAN and HSE06 on the channel's crystal (8 atoms): 8 s on 16 vCPUs (Intel Xeon).", "melt, quench and vibrations of the glass with PET-MAD, 6 runs (98 atoms): 1,470 to 5,160 s each on 4 vCPUs (AMD EPYC).", "r²SCAN relaxation of the glass in the DFT code, 6 runs (98 atoms): 181 to 805 s each on 16 vCPUs (AMD EPYC, Intel Xeon).", "levels of the glass in the DFT code, once with HSE06 and twice with dielectric-dependent PBE0, 6 runs (98 atoms): 335 to 535 s each on 16 vCPUs (AMD EPYC, Intel Xeon).", "melt and quench of the insulator on the channel with PET-MAD, 10 runs (278 atoms): 742 to 1,832 s each on 16 vCPUs (AMD EPYC, Intel Xeon).", "r²SCAN relaxation of the stack in the DFT code, 10 runs (374 atoms): 256 to 537 s each on 16 vCPUs (Intel Xeon)."]}